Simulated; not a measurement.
{"formula": "PdIrO4", "space_group": "P2/m", "property": "magnetic moments under pressure", "method": {"name": "r²SCAN, from cells of slightly less and more volume with the shape and atoms relaxed, at 0 K", "program": "The DFT code (and the DFT code for the ground state's spin–orbit coupling)", "known_error": "In our tests of r²SCAN on three strongly magnetic metals, the net moment's fall with pressure was within 12% of the measured one in two of them, but three times too small in YFe₂, and in 29 crystals whose d ln m/d ln V was 1 or more, another meta-GGA found no magnetic order in half, and typically differed by a factor of two in the rest."}, "notes": ["The values leave out spin–orbit coupling.", "The remaining notes are on the crystal's structure and ground state.", "Without a U, r²SCAN can turn an insulating oxide or halide with moments into a metal.", "The magnetic orders were compared without spin–orbit coupling, which is strong on Ir, and can change which is lowest.", "r²SCAN can give a metal moments that are too large, or that the real one lacks, and can choose the wrong order."], "caution": "The crystal's structure or ground state is in some doubt; see the notes after the results.", "structure": {"cell": {"a": 4.431, "b": 3.162, "c": 4.568, "beta": 90.34}, "sites": [["Pd", "1a", 0, 0, 0], ["Ir", "1h", 0.5, 0.5, 0.5], ["O", "2m", 0.2841, 0, 0.6617], ["O", "2n", 0.2284, 0.5, 0.1719]], "relaxed_in": "r²SCAN", "starting_structure": "a calculated one, made by putting other elements into a structure from the Materials Project or the Crystallography Open Database and relaxing it with the learned potential PET-OMat"}, "values": {"log_moment_slope_with_log_volume": null, "hydrostatic_bulk_modulus_GPa": 195}, "ground_state": {"method": "r²SCAN", "program": "The DFT code, and the DFT code for spin–orbit coupling, in r²SCAN's locally collinear form", "energy_above_hull_meV_per_atom": 0, "magnetic_order": "antiferromagnetic"}, "notes_on_the_results": {"notes": ["With 2% less and more volume (steps of 0.02 in ln V), and the shape and atoms relaxed, in the same magnetic order, the pressure changes by +4.14 and −3.66 GPa, which is a bulk modulus of 195 GPa. Each 1% of volume changes a by 0.55%, b by 0.28% and c by 0.16%, and the angles too.", "The remaining notes are on the crystal's structure and ground state.", "The crystal's relaxation began in space group Cmmm with 6 atoms in the primitive cell, and didn't keep that symmetry.", "Against the structure on which the magnetic orders were first compared, the lowest one's relaxation strains the crystal by up to 1.6% and shifts atoms by up to 0.18 Å.", "Spin–orbit coupling takes the ground state's density of states at the Fermi level from 0.18 to 0.23 per eV per atom.", "The spins' common axis was held where it started, and another may be lower in energy.", "With spin–orbit coupling, Ir's spin density can point many ways within each atom, and r²SCAN has no unique form for that. The run with it takes the locally collinear form, which follows the spin's direction at each point. The gap and Ir's spin can depend strongly on that choice, and on the code. The projected form, which is the DFT code's default and takes only the spin along one axis, tends to give narrower gaps, and the multicollinear form wider ones. None is known to be the most accurate."]}, "run_times": {"this_property": ["r²SCAN relaxation in a fixed cell, 7 runs (12 atoms, 702 k-points, spin-polarised): from 34 s (2 steps) to 72 s (5 steps) on 16 vCPUs (AMD EPYC), summing to 6.2 min."]}}